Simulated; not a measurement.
{"formula": "MnCuAu4", "space_group": "C2/m", "property": "plasma frequency and Fermi velocity", "method": {"name": "r²SCAN", "program": "The DFT code and BoltzTraP2 26.3.1", "known_error": "In our tests on 28 metals, its plasma frequencies missed the measured ones by 13% in the median and were mostly too high, most of all in the magnets Fe and FeSn, at 1.7 and 2.6 times the measured."}, "notes": ["BoltzTraP2 interpolated the bands from 2240 irreducible k-points. The sums over the Fermi surface are at 300 K, without spin–orbit coupling. The plasma frequency is Drude's, unscreened. All electrons are taken to have one mean free path λ, which isn't calculated. Correlations that make electrons heavier are left out.", "These are the figures of the magnetic order that is given, and can change much with that order.", "The remaining notes are on the crystal's structure and ground state.", "r²SCAN can give a metal moments that are too large, or that the real one lacks, and can choose the wrong order."], "structure": {"cell": {"a": 9.504, "b": 3.647, "c": 5.896, "beta": 107.75}, "sites": [["Mn", "2a", 0, 0, 0], ["Cu", "2c", 0, 0, 0.5], ["Au", "4i", 0.3391, 0, 0.1736], ["Au", "4i", 0.3462, 0, 0.6668]], "relaxed_in": "r²SCAN", "starting_structure": "a calculated one from the Alexandria database"}, "values": {"plasma_frequency_eV": 5.79, "rms_fermi_velocity_1e5_m_per_s": 7.85, "resistivity_times_mean_free_path_1e-16_ohm_m2": 12.3, "lowest_plasma_frequency_eV": 5.06, "highest_plasma_frequency_eV": 6.43, "resistivity_times_mean_free_path_along_best_axis_1e-16_ohm_m2": 10.5, "resistivity_times_mean_free_path_along_worst_axis_1e-16_ohm_m2": 15.1}, "ground_state": {"method": "r²SCAN", "program": "dft", "energy_above_hull_meV_per_atom": 25, "magnetic_order": "antiferromagnetic"}, "notes_on_the_results": {"notes": ["The plasma frequency is 6.43 eV along [10−1], 5.78 at 25° from the normal to the ab plane and 5.06 along b, with a root mean square of 5.79. On their own k-mesh, these sums have 0.34 states per eV and atom at the Fermi level.", "The resistivity times λ is 10.5 × 10⁻¹⁶ Ω m² at 20° from a, 12.2 at 20° from the normal to the ab plane and 15.1 along b, with a harmonic mean of 12.3."]}, "run_times": {"this_property": ["r²SCAN single point with band energies, 14 runs (12 atoms, 432 k-points, spin-polarised): from 26 s (bands at 125 k-points) to 68 s (bands at 374 k-points) on 16 vCPUs (AMD EPYC), summing to 11 min.", "BoltzTraP2, band interpolation and Boltzmann transport, 4 runs (12 atoms, 14 bands): from 17 s (125 irreducible k-points) to 37 s (2,240 irreducible k-points) on 4 vCPUs (Intel Xeon), summing to 91 s.", "Together these used 3.1 vCPU-hours."]}}